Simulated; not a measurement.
{"formula": "AsSeCl", "space_group": "P2_1/c", "property": "relaxed structure and formation energy", "method": {"name": "r²SCAN+rVV10", "program": "dft", "known_error": "On crystals of molecules or chains in our tests, it missed measured formation enthalpies by 0.07 eV per atom and volumes by 3% on average. Its competing phases and elements may have used any of our builds. Put on one zero, their energies agreed within 0.13 meV per atom in nine of ten, but about one magnetic run in fifty ended in another state."}, "notes": ["The hull is built from a list of measured and predicted phases of these elements, in the same method. Most of those were relaxed by a learned potential and then loosely by DFT, which in a few left the potential's cell as it was.", "The gap in r²SCAN+rVV10 is typically 20 to 30% too narrow, by our tests."], "caution": "Some of these results are doubtful; see the notes after them.", "structure": {"cell": {"a": 8.346, "b": 4.036, "c": 12.737, "beta": 133.5}, "sites": [["As", "4e", 0.0158, 0.3434, 0.3748], ["Se", "4e", 0.2339, 0.0579, 0.8173], ["Cl", "4e", 0.2892, 0.49, 0.0689]], "relaxed_in": "r²SCAN+rVV10", "before_relaxation": {"source": "a calculated one, made by putting other elements into a structure from the Materials Project or the Crystallography Open Database and relaxing it with the learned potential PET-OMat", "space_group": "P2_1/c", "cell": {"a": 9.117, "b": 4.186, "c": 13.62, "beta": 131.97}, "sites": [["As", "4e", 0.0133, 0.2445, 0.3651], ["Se", "4e", 0.2145, 0.1542, 0.8097], ["Cl", "4e", 0.2497, 0.5792, 0.042]]}}, "values": {"formation_energy_eV_per_atom": -0.462, "energy_above_hull_meV_per_atom": 17, "cohesive_energy_eV_per_atom": 2.82, "band_gap_eV": 1.43, "gap_is_direct": false, "least_direct_gap_eV": 1.75, "density_g_per_cm3": 4.04, "volume_Å3_per_atom": 25.94, "magnetic_order": "none", "dimensions_of_bonding": 1, "is_polar": false, "nearest_neighbours_Å": {"As–Cl": 2.32, "As–Se": 2.42}, "neighbours": {"As": "1 Cl at 2.32 Å and 2 Se at 2.42 and 2.44 Å [AsClSe₂ trigonal pyramid]", "Se": "2 As at 2.42 and 2.44 Å (96° apart)", "Cl": "1 As at 2.32 Å"}, "lowest_mixture_of_other_formulas": [{"formula": "As2Se3", "space_group": "P2_1/c", "share_of_atoms": 0.556, "formation_energy_eV_per_atom": -0.137, "structure_is_from": "the Materials Project"}, {"formula": "AsCl3", "space_group": "P2_12_12_1", "share_of_atoms": 0.444, "formation_energy_eV_per_atom": -0.905, "structure_is_from": "the Materials Project"}], "energy_above_that_mixture_meV_per_atom": 17}, "notes_on_the_results": {"notes": ["DFT reaches this structure both by itself and after a learned potential has taken the relaxation's first steps. No distortion of lower symmetry was looked for, except any that an order of spins or orbitals brings, so the crystal may be unstable against one.", "The crystal's relaxation moved far from the starting structure.", "Through its 2 Se and 1 Cl, As shares corners with 2 As (As–Se–As 96°).", "The strongest bonds, judged by their lengths, form chains, and the shortest contact between those is As–Cl at 3.40 Å.", "The formation energy is relative to grey As, trigonal Se and Cl₂ molecules.", "Learned potentials relaxed some other structures of this formula and put them higher, and DFT didn't calculate them, so one may still be lower.", "No moments survive from a start with parallel spins.", "The band gap is indirect, from a point near k = (0, 0.15, 0) to the zone-boundary point k = (0.5, 0, −1). The least direct gap lies at a point near k = (0.36, 0, −0.08). Here k is in the reciprocal axes of the conventional cell."]}, "run_times": {"relaxation_and_ground_state": ["r²SCAN+rVV10 single point, 2 runs (12 atoms, spin-polarised): 16 s (24 k-points) and 17 s (36 k-points) on 4 vCPUs (Intel Xeon).", "r²SCAN+rVV10 relaxation, 3 runs (12 atoms): from 10 s (126 k-points, 2 steps) to 19 s (36 k-points, 13 steps) on 16 vCPUs (Intel Xeon), summing to 41 s.", "r²SCAN+rVV10 relaxation (12 atoms, 16 k-points, 9 steps): 18 s on 4 vCPUs (Intel Xeon).", "r²SCAN+rVV10 single point with band energies, 2 runs (12 atoms, 36 k-points): 13 s (bands at 40 k-points) and 14 s (bands at 94 k-points) on 16 vCPUs (Intel Xeon).", "Together these used 22 vCPU-minutes."]}}